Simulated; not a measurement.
{"series": "Responses to fields and strains: Fluorite oxides with 2 Mg on cation sites and 2 anion vacancies, in a cell of 32 formula units, as a (111) film at 0% strain", "what_changes": "the host", "about": "These values are gathered from the members' own records, and the series may have further members that aren't given here. A pair of members is compared in the methods that have both. The methods disagree on it if two put it in opposite orders, each by more than any stated margin, and it's otherwise too close to tell if one is within that margin. Signs are counted likewise. A percentage is null where the mean size is within the margin. Agreement between methods doesn't show that they're right.", "quantities": [{"quantity": "the polar phase's static permittivity normal to the film", "methods_and_checks": ["DFT, for one domain at 0 K, from structures that the learned potential PET-MAD proposed. Each functional has its own relaxations. Against measurements, the static permittivity of stress-free cells in r²SCAN+rVV10 had errors of −31 to +145% (8 values) in HfO2 and its alloys and −11 to +27% (6 values) in ZrO2 and its alloys."], "members": [{"member": "Hf0.5Zr0.5O2", "r²SCAN+rVV10": 23.7, "r²SCAN": 24.0, "PBEsol": 24.8, "LDA": 24.2}, {"member": "HfO2", "r²SCAN+rVV10": 21.1, "r²SCAN": 21.5, "PBEsol": 22.4, "LDA": 21.4}, {"member": "ZrO2", "note": "Its own record lists a doubt. The polar phase's ions don't respond linearly to fields of ±1 MV/cm in r²SCAN+rVV10, so its linear values may hold only for much smaller ones.", "r²SCAN+rVV10": 31.4, "r²SCAN": 29.1, "PBEsol": 29.6}], "agreement": {"margin": 0.3, "all methods": {"on_each_member's_sign": {"agree": 3, "disagree": 0}, "on_each_pair's_order": {"agree": 3, "disagree": 0}}, "r²SCAN against r²SCAN+rVV10": {"on_each_member's_sign": {"agree": 3, "disagree": 0}, "on_each_pair's_order": {"agree": 3, "disagree": 0}, "mean_difference": -0.533, "mean_absolute_difference_as_percent_of_the_mean_size": 3.9, "mean_absolute_difference_in_changes_between_members_as_percent_of_their_mean_size": 26.2}, "PBEsol against r²SCAN+rVV10": {"on_each_member's_sign": {"agree": 3, "disagree": 0}, "on_each_pair's_order": {"agree": 3, "disagree": 0}, "mean_difference": 0.2, "mean_absolute_difference_as_percent_of_the_mean_size": 5.5, "mean_absolute_difference_in_changes_between_members_as_percent_of_their_mean_size": 30.1}, "LDA against r²SCAN+rVV10": {"on_each_member's_sign": {"agree": 2, "disagree": 0}, "on_each_pair's_order": {"agree": 1, "disagree": 0}, "mean_absolute_difference_as_percent_of_the_mean_size": 1.8, "mean_absolute_difference_in_changes_between_members_as_percent_of_their_mean_size": 7.7}}}, {"quantity": "the polar phase's e33, in C/m²", "methods_and_checks": ["DFT, for one domain at 0 K, from structures that the learned potential PET-MAD proposed. Each functional has its own relaxations. Signs are for an axis along the polarisation, as counted from the fluorite structure. This quantity wasn't checked against measurements in HfO2 or ZrO2."], "members": [{"member": "Hf0.5Zr0.5O2", "r²SCAN": -0.82, "PBEsol": -0.89, "LDA": -0.99}, {"member": "HfO2", "r²SCAN": -0.87, "PBEsol": -0.93, "LDA": -1.04}, {"member": "ZrO2", "note": "Its own record lists a doubt. The polar phase's ions don't respond linearly to fields of ±1 MV/cm in r²SCAN+rVV10, so its linear values may hold only for much smaller ones.", "r²SCAN": -0.53}]}, {"quantity": "the polar phase's d33 with its plane clamped, in pm/V", "methods_and_checks": ["DFT, for one domain at 0 K, from structures that the learned potential PET-MAD proposed. Each functional has its own relaxations. Signs are for an axis along the polarisation, as counted from the fluorite structure. This quantity wasn't checked against measurements in HfO2 or ZrO2."], "members": [{"member": "Hf0.5Zr0.5O2", "r²SCAN": -0.93, "PBEsol": -0.6, "LDA": 0.48}, {"member": "HfO2", "r²SCAN": -1.04, "PBEsol": -0.79, "LDA": -0.29}, {"member": "ZrO2", "note": "Its own record lists a doubt. The polar phase's ions don't respond linearly to fields of ±1 MV/cm in r²SCAN+rVV10, so its linear values may hold only for much smaller ones.", "r²SCAN": 1.42, "PBEsol": 1.69}]}, {"quantity": "the tetragonal phase's static permittivity normal to the film, with its fourfold axis at about 55° to the film's normal", "methods_and_checks": ["DFT, for one domain at 0 K, from structures that the learned potential PET-MAD proposed. Each functional has its own relaxations. Against measurements, the static permittivity of stress-free cells in r²SCAN+rVV10 had errors of −31 to +145% (8 values) in HfO2 and its alloys and −11 to +27% (6 values) in ZrO2 and its alloys."], "members": [{"member": "Hf0.5Zr0.5O2", "note": "In every method the tetragonal cell has distorted with the cell's own period, and only 53 to 71% of the Hf and Zr that could have eight bonds keep them. That can halve its permittivity.", "r²SCAN+rVV10": 31.1, "r²SCAN": 33.8, "PBEsol": 33.7, "LDA": 29.4}, {"member": "HfO2", "note": "In every method the tetragonal cell has distorted with the cell's own period, and only 62% of the Hf and Zr that could have eight bonds keep them. That can halve its permittivity.", "r²SCAN+rVV10": 36.0, "r²SCAN": 50.2, "PBEsol": 40.3, "LDA": 31.8}, {"member": "ZrO2", "r²SCAN+rVV10": 37.5, "r²SCAN": 38.5, "PBEsol": 40.7}], "agreement": {"all methods": {"on_each_member's_sign": {"agree": 3, "disagree": 0}, "on_each_pair's_order": {"agree": 2, "disagree": 1}}, "r²SCAN against r²SCAN+rVV10": {"on_each_member's_sign": {"agree": 3, "disagree": 0}, "on_each_pair's_order": {"agree": 2, "disagree": 1}, "mean_difference": 5.97, "mean_absolute_difference_as_percent_of_the_mean_size": 17.1, "mean_absolute_difference_in_changes_between_members_as_percent_of_their_mean_size": 206.3}, "PBEsol against r²SCAN+rVV10": {"on_each_member's_sign": {"agree": 3, "disagree": 0}, "on_each_pair's_order": {"agree": 2, "disagree": 0, "too_close_to_tell": 1}, "mean_difference": 3.37, "mean_absolute_difference_as_percent_of_the_mean_size": 9.7, "mean_absolute_difference_in_changes_between_members_as_percent_of_their_mean_size": 26.6}, "LDA against r²SCAN+rVV10": {"on_each_member's_sign": {"agree": 2, "disagree": 0}, "on_each_pair's_order": {"agree": 1, "disagree": 0}, "mean_difference": -2.95, "mean_absolute_difference_as_percent_of_the_mean_size": 8.8, "mean_absolute_difference_in_changes_between_members_as_percent_of_their_mean_size": 51.0}}}, {"quantity": "the monoclinic phase's static permittivity normal to the film, with its long axis (when stress-free) at about 55° to the film's normal, its twofold axis at about 55° to the film's normal and the normal within its acute angle", "methods_and_checks": ["DFT, for one domain at 0 K, from structures that the learned potential PET-MAD proposed. Each functional has its own relaxations. Against measurements, the static permittivity of stress-free cells in r²SCAN+rVV10 had errors of −31 to +145% (8 values) in HfO2 and its alloys and −11 to +27% (6 values) in ZrO2 and its alloys."], "members": [{"member": "Hf0.5Zr0.5O2", "note": "In every method the monoclinic cell lies 35 to 43% of the way from the pure phase to the tetragonal phase, so its permittivity can be far from an undistorted one's.", "r²SCAN+rVV10": 24.9, "r²SCAN": 22.4, "PBEsol": 23.7}, {"member": "HfO2", "note": "In every method the monoclinic cell lies 31 to 42% of the way from the pure phase to the tetragonal phase, so its permittivity can be far from an undistorted one's.", "r²SCAN+rVV10": 21.3, "r²SCAN": 20.6, "PBEsol": 21.1, "LDA": 23.3}], "agreement": {"margin": 0.2, "all methods": {"on_each_member's_sign": {"agree": 2, "disagree": 0}, "on_each_pair's_order": {"agree": 1, "disagree": 0}}, "r²SCAN against r²SCAN+rVV10": {"on_each_member's_sign": {"agree": 2, "disagree": 0}, "on_each_pair's_order": {"agree": 1, "disagree": 0}, "mean_difference": -1.6, "mean_absolute_difference_as_percent_of_the_mean_size": 6.9, "mean_absolute_difference_in_changes_between_members_as_percent_of_their_mean_size": 50.0}, "PBEsol against r²SCAN+rVV10": {"on_each_member's_sign": {"agree": 2, "disagree": 0}, "on_each_pair's_order": {"agree": 1, "disagree": 0}, "mean_difference": -0.7, "mean_absolute_difference_as_percent_of_the_mean_size": 3.0, "mean_absolute_difference_in_changes_between_members_as_percent_of_their_mean_size": 27.8}}}]}